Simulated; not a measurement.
{"series": "SiF2N(CH3)2*, on the clean faces of conductors", "what_changes": "the face", "about": "These values are gathered from the members' own records, and the series may have further members that aren't given here. A pair of members is compared in the methods that have both. The methods disagree on it if two put it in opposite orders, each by more than any stated margin, and it's otherwise too close to tell if one is within that margin. Signs are counted likewise. A percentage is null where the mean size is within the margin. Agreement between methods doesn't show that they're right.", "quantities": [{"quantity": "the energy of 2 CH4(g) + NH3(g) + SiH4(g) + 2 HF(g) → SiF2N(CH3)2* + 5.5 H2(g), in eV", "methods_and_checks": ["Plane-wave PAW DFT. rev-vdW-DF2 made the structures and vibrations, from starts that learned potentials proposed, and r²SCAN+rVV10, optB88-vdW and RPBE are single points on those structures. optB88-vdW is close kin to rev-vdW-DF2, so their agreement shows little, and RPBE has no dispersion, so it binds large fragments too weakly. A star marks what is adsorbed. Each fragment is alone in its cell on a clean face, where a film that grows is crowded and rough. Energies are electronic, with no zero-point energy unless they say so. Against 9 binding energies of H, O and small molecules on Ru, Rh and Ir, derived from measurements, the mean absolute error was 0.33 eV (29% of the mean size) in rev-vdW-DF2, 0.49 (43%) in r²SCAN+rVV10, 0.33 (29%) in optB88-vdW and 0.29 (25%) in RPBE. In rev-vdW-DF2, all of them were too strong. RPBE's error is mostly that of NH₃ and two alkanes, which it binds too weakly or not at all. In rev-vdW-DF2, 7 differences between them of over 0.2 eV (0.61 on average) were 25% off, and 100% had the right sign. So rev-vdW-DF2 missed our pass mark (0.2 eV and 25%, with differences under 50% off and 85% right in sign). Trends between faces are barely tested. No measured case had a halogen, a precursor or a large ligand, or was on Mo or a compound."], "members": [{"member": "C49-TiSi₂(021)", "rev-vdW-DF2": -2.13, "r²SCAN+rVV10": -2.12, "optB88-vdW": -2.27, "RPBE": -0.19}, {"member": "C54-TiSi₂(111)", "rev-vdW-DF2": -2.34, "r²SCAN+rVV10": -2.3, "optB88-vdW": -2.48, "RPBE": -0.62}, {"member": "C54-TiSi₂(131)", "rev-vdW-DF2": -3.18, "r²SCAN+rVV10": -3.3, "optB88-vdW": -3.31, "RPBE": -1.24}, {"member": "CoSi(100)", "rev-vdW-DF2": -3.07, "r²SCAN+rVV10": -3.21, "optB88-vdW": -3.23, "RPBE": -1.15}, {"member": "CoSi₂(110)", "rev-vdW-DF2": -2.53, "r²SCAN+rVV10": -2.7, "optB88-vdW": -2.67, "RPBE": -0.64}, {"member": "CoSi₂(111)", "rev-vdW-DF2": -2.73, "r²SCAN+rVV10": -2.96, "optB88-vdW": -2.84, "RPBE": -0.91}, {"member": "CsCl-type RuSi(110)", "rev-vdW-DF2": -2.81, "r²SCAN+rVV10": -2.89, "optB88-vdW": -2.94, "RPBE": -0.85}, {"member": "HfSi(210)", "rev-vdW-DF2": -2.63, "r²SCAN+rVV10": -2.6, "optB88-vdW": -2.83, "RPBE": -0.69}, {"member": "IrSi(011)", "rev-vdW-DF2": -3.55, "r²SCAN+rVV10": -3.89, "optB88-vdW": -3.66, "RPBE": -1.64}, {"member": "MnP-type RhSi(011)", "rev-vdW-DF2": -3.22, "r²SCAN+rVV10": -3.43, "optB88-vdW": -3.36, "RPBE": -1.28}, {"member": "Mo₃Si(110)", "rev-vdW-DF2": -2.73, "r²SCAN+rVV10": -2.71, "optB88-vdW": -2.89, "RPBE": -0.9}, {"member": "Mo₅Si₃(110)", "rev-vdW-DF2": -2.52, "r²SCAN+rVV10": -2.54, "optB88-vdW": -2.7, "RPBE": -0.53}, {"member": "NbSi₂(10-12)", "rev-vdW-DF2": -2.7, "r²SCAN+rVV10": -2.75, "optB88-vdW": -2.83, "RPBE": -0.9}, {"member": "NiSi(010)", "rev-vdW-DF2": -2.71, "r²SCAN+rVV10": -2.9, "optB88-vdW": -2.85, "RPBE": -0.68}, {"member": "NiSi(111)", "rev-vdW-DF2": -2.78, "r²SCAN+rVV10": -2.95, "optB88-vdW": -2.92, "RPBE": -0.94}, {"member": "NiSi₂(111)", "rev-vdW-DF2": -2.01, "r²SCAN+rVV10": -2.1, "optB88-vdW": -2.2, "RPBE": -0.2}, {"member": "PtSi(011)", "rev-vdW-DF2": -2.76, "r²SCAN+rVV10": -2.96, "optB88-vdW": -2.91, "RPBE": -0.88}, {"member": "TaSi₂(10-12)", "rev-vdW-DF2": -2.73, "r²SCAN+rVV10": -2.82, "optB88-vdW": -2.86, "RPBE": -0.92}, {"member": "Ti₅Si₃(0001)", "note": "It has no spin in r²SCAN+rVV10, which would make the slab a stronger magnet. Its energy includes rev-vdW-DF2's change with spin less the clean slab's, of -0.02 eV. It had the program's warning on its electronic state: unconfirmed state.", "rev-vdW-DF2": -3.53, "r²SCAN+rVV10": -3.6, "optB88-vdW": -3.68, "RPBE": -1.57}, {"member": "ZrSi₂(021)", "rev-vdW-DF2": -2.28, "r²SCAN+rVV10": -2.37, "optB88-vdW": -2.49, "RPBE": -0.64}, {"member": "hexagonal MoSi₂(10-11)", "rev-vdW-DF2": -2.52, "r²SCAN+rVV10": -2.6, "optB88-vdW": -2.63, "RPBE": -0.57}, {"member": "tetragonal MoSi₂(110)", "rev-vdW-DF2": -2.78, "r²SCAN+rVV10": -2.75, "optB88-vdW": -2.93, "RPBE": -0.84}, {"member": "tetragonal MoSi₂(112)", "rev-vdW-DF2": -2.75, "r²SCAN+rVV10": -2.88, "optB88-vdW": -2.88, "RPBE": -0.86}, {"member": "tetragonal WSi₂(112)", "rev-vdW-DF2": -2.82, "r²SCAN+rVV10": -3.01, "optB88-vdW": -2.95, "RPBE": -0.92}, {"member": "δ-Ni₂Si(100)", "rev-vdW-DF2": -2.98, "r²SCAN+rVV10": -3.16, "optB88-vdW": -3.13, "RPBE": -1.2}], "agreement": {"margin": 0.05, "all methods but RPBE": {"on_each_member's_sign": {"agree": 25, "disagree": 0}, "on_each_pair's_order": {"agree": 236, "disagree": 7, "too_close_to_tell": 57}}, "all methods": {"on_each_member's_sign": {"agree": 25, "disagree": 0}, "on_each_pair's_order": {"agree": 219, "disagree": 16, "too_close_to_tell": 65}}, "r²SCAN+rVV10 against rev-vdW-DF2": {"on_each_member's_sign": {"agree": 25, "disagree": 0}, "on_each_pair's_order": {"agree": 242, "disagree": 4, "too_close_to_tell": 54}, "mean_difference": -0.108, "mean_absolute_difference_as_percent_of_the_mean_size": 4.3, "mean_absolute_difference_in_changes_between_members_as_percent_of_their_mean_size": 26.8}, "optB88-vdW against rev-vdW-DF2": {"on_each_member's_sign": {"agree": 25, "disagree": 0}, "on_each_pair's_order": {"agree": 250, "disagree": 0, "too_close_to_tell": 50}, "mean_difference": -0.146, "mean_absolute_difference_as_percent_of_the_mean_size": 5.3, "mean_absolute_difference_in_changes_between_members_as_percent_of_their_mean_size": 6.8}, "RPBE against rev-vdW-DF2": {"on_each_member's_sign": {"agree": 25, "disagree": 0}, "on_each_pair's_order": {"agree": 230, "disagree": 6, "too_close_to_tell": 64}, "mean_difference": 1.88, "mean_absolute_difference_as_percent_of_the_mean_size": 68.4, "mean_absolute_difference_in_changes_between_members_as_percent_of_their_mean_size": 24.1}}}]}